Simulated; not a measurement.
{"formula": "MnSc2Se2S2", "space_group": "Cm", "property": "band gap and magnetic moments under pressure", "method": {"name": "r²SCAN, from cells of slightly less and more volume with the shape and atoms relaxed, at 0 K", "program": "dft", "known_error": "In our tests of r²SCAN on nine mostly stiff crystals without moments, the gap's dE/d ln V was on average 1.0 eV from the measured one and its dE/dP 7 meV per GPa, though a soft crystal's error per GPa can be many times that, and those tests say nothing of a magnet's slopes."}, "notes": ["The remaining notes are on the crystal's structure and ground state.", "r²SCAN can choose the wrong magnetic order, or give one to a crystal that really has none."], "caution": "The crystal's structure or ground state is in some doubt; see the notes after the results.", "values": {"gap_slope_with_pressure_meV_per_GPa": -62.2, "gap_slope_with_log_volume_eV": 3.78, "least_direct_gap_slope_with_log_volume_eV": 3.78, "log_moment_slope_with_log_volume": 0.12, "hydrostatic_bulk_modulus_GPa": 60.8}, "structure": {"cell": {"a": 13.877, "b": 3.757, "c": 6.545, "beta": 117.58}, "sites": [["Mn", "2a", 0, 0, 0], ["Sc", "2a", 0.262, 0, 0.3071], ["Sc", "2a", 0.7312, 0, 0.7543], ["Se", "2a", 0.1135, 0, 0.4644], ["Se", "2a", 0.369, 0, 0.053], ["S", "2a", 0.6335, 0, 0.0099], ["S", "2a", 0.867, 0, 0.5789]], "relaxed_in": "r²SCAN", "starting_structure": "a calculated one, made by putting other elements into a structure from the Materials Project or the Crystallography Open Database and relaxing it with the learned potential PET-OMat"}, "ground_state": {"method": "r²SCAN", "program": "dft", "energy_above_hull_meV_per_atom": 32, "band_gap_eV": 1.07, "magnetic_order": "antiferromagnetic"}, "notes_on_the_results": {"notes": ["With 2% less and more volume (steps of 0.02 in ln V), and the shape and atoms relaxed, in the same magnetic order, the pressure changes by +1.27 and −1.16 GPa, which is a bulk modulus of 60.8 GPa. Each 1% of volume changes a by 0.44%, b by 0.31% and c by 0.30%, and the angles too.", "The r²SCAN gap changes by −78 meV when squeezed and by +73 meV when stretched, so dE/d ln V is 3.78 eV and dE/dP is −62.2 meV per GPa.", "The gap stays direct, so the least direct gap has nearly the same slope.", "The integral of the spin density's size, which is 0.70 μB per atom, changes by −0.24% when squeezed and by +0.23% when stretched, so d ln m/d ln V is 0.12.", "The remaining notes are on the crystal's structure and ground state.", "Without a U, the gap in r²SCAN of a compound with moments on an open d shell can be several times too narrow."]}, "run_times": {"this_property": ["r²SCAN relaxation in a fixed cell, 7 runs (14 atoms, 120 k-points, spin-polarised): from 40 s (3 steps) to 63 s (5 steps) on 16 vCPUs (AMD EPYC), summing to 6.4 min.", "r²SCAN single point with band energies, 3 runs (14 atoms, 120 k-points, spin-polarised): from 20 s (bands at 41 k-points) to 27 s (bands at 60 k-points) on 16 vCPUs (AMD EPYC), summing to 68 s.", "Together these used 2.0 vCPU-hours."]}}